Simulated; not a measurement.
{"material": "In₀.₁₈₇₅Al₀.₈₁₂₅N/In₀.₀₆₂₅Al₀.₆₈₇₅Ga₀.₂₅N on GaN(10−10)", "family": "junctions of wurtzite nitrides and oxides", "design": {"substrate": "GaN", "face": "10-10", "first": "In0.1875Al0.8125N", "second": "In0.0625Al0.6875Ga0.25N"}, "junction": "In₀.₁₈₇₅Al₀.₈₁₂₅N/In₀.₀₆₂₅Al₀.₆₈₇₅Ga₀.₂₅N on GaN(10−10)", "substrate": "GaN", "face": "10-10", "method": "VASP 6.6.1, with our DFT code for larger cells. Each layer is strained to the substrate's lattice and relaxed in r²SCAN+rVV10. Its band edges are HSE06's, plus the shift that spin–orbit coupling gives the valence edge in r²SCAN. A superlattice of the two, relaxed in r²SCAN, lines them up. An alloy's conduction edge is the centre of its lowest unfolded valley. For the first layer, our DFT code then relaxed the small cell and several random ones of 256 atoms in r²SCAN+rVV10, under the same strain, and calculated their levels in HSE06. The random cells' mean edges take the place of the small cell's. They are lined up with that cell by the mean potential at their atoms. The two programs' energies are matched at the small cell's highest filled and lowest empty levels, and our DFT code's unfolded weights are scaled to match VASP's in the small cell. The superlattice, the spin–orbit shift and the structures that are shown are the small cell's.", "check_against_measurements": {"summary": "Against ten measured wurtzite junctions, all with GaN or ZnO as one side, changes in the barrier for holes were worse than predicting none. That comes from ScAlN on GaN, which missed a second-hand value (Jin et al., 2020, as quoted by Lonergan et al., 2026) by 0.79 eV. Our DFT code gives the same barrier within 0.01, and the cause is unchecked. Scandium was left out of these rules after that was seen. The other nine missed by 0.07 on average, where their measured barriers average only 0.11 and none is over 0.25, so they miss the bar too. Of four barriers for electrons, two came out at about half the measured value, and one at over twice it. Larger barriers are unchecked, and the gaps weren't scored.", "properties": {"barrier for electrons": {"bar": "missed, with only four measured junctions against the six needed, which were 0.18 eV off on barriers that average 0.33", "least_change_taken_as_resolved": "0.35 eV"}, "barrier for holes": {"bar": "missed, with an error in a change of 0.25 eV, or 0.09 without one junction with scandium, where predicting no change has 0.17 and the bar is half of that", "least_change_taken_as_resolved": "0.35 eV"}}, "failed": {"barrier for holes, counting one junction with scandium, which was then left out of the family": "an error in a change of 0.25 eV, against a bar of 0.09 and 0.17 for predicting no change"}}, "limits": "The atoms are at rest and the interfaces abrupt. Each layer is taken as coherent and uniform, whether or not it could be grown so. This method's gaps are mostly too small, by up to about 0.3 eV in cubic III–V compounds, 0.5 in cubic II–VI ones and 0.9 in ZnO, so it can close a narrow gap that is really open. In the first layer, the small cell lines indium up in a chain, which tends to lift and split its top valence levels. That is why the edges are from larger cells. The splitting and the structures that are shown, the superlattice's too, have the chain, and aren't the random alloy's. The random cells' standard errors are only from the scatter between them, and their edges aren't known to have converged with their size. In the first layer, the highest level of some random cells is a tail state with little of Γ's weight, and their band itself lies lower. The alloy of the second layer has only its small cell. An alloy's small cell can split its top valence bands without any strain, which lifts its valence edge. The small cell also mixes the valleys, so the conduction edge can lie 0.3 eV or more above the cell's lowest level, and is then uncertain by about 0.1. The check against measurements was made without the larger cells, so it doesn't test that step.", "definition": "A barrier is the step in energy that a carrier meets in passing from the first layer into the second, as the mean of the superlattice's two interfaces. For electrons it is the second layer's conduction edge less the first's, and for holes the first layer's valence edge less the second's.", "barriers_eV": {"HSE06": {"electrons": 0.3, "holes": -0.01}, "HSE06 with spin–orbit coupling": {"electrons": 0.3, "holes": -0.016}}, "alignment_as_calculated": "of type II, with electrons in the first layer and holes in the second, whose edges lie 3.79 eV apart, though its smaller barrier is near enough to zero for the method's error to change the type", "first_layer": {"material": "In0.1875Al0.8125N", "cell": "one special quasirandom structure of 32 atoms, and 12 random cells of 256 for its edges", "unstrained_a_by_Vegards_law_A": 3.184, "mean_strain_in_plane_percent": 0.66, "strain_along_growth_axis_percent": -0.38, "mean_tensile_stress_in_plane_GPa": 2.2, "mean_bond_lengths_A": {"Al–N": 1.912, "In–N": 2.106}, "band_gap_eV": {"HSE06": 3.8, "HSE06 with spin–orbit coupling": 3.803}, "standard_errors_of_the_random_cells_mean_eV": {"valence_edge": 0.019, "conduction_edge": 0.006, "gap": 0.023}, "small_cells_HSE06_valleys_above_its_own_conduction_edge_eV": {"Γ": [0.0], "U": [1.66, 1.72, 1.66], "K": [2.1], "M": [2.5, 2.56, 2.5]}, "small_cells_r2SCAN_splitting_of_top_two_valence_bands_by_strain_and_its_low_symmetry_eV": 0.304, "small_cells_own_highest_level_above_the_valence_edge_eV": 0.227, "structure_before_relaxing": {"cell_A": [[10.362, 0.0, 0.0], [0.0, 6.364, 0.0], [0.0, -3.182, 5.493]], "symbols": ["In", "N", "Al", "N", "Al", "N", "Al", "N", "In", "N", "Al", "N", "Al", "N", "In", "N", "Al", "N", "Al", "N", "Al", "N", "Al", "N", "Al", "N", "Al", "N", "Al", "N", "Al", "N"], "positions_A": [[1.295, 0.0, 1.831], [3.238, 0.0, 1.831], [3.886, 1.591, 0.916], [0.648, 1.591, 0.916], [1.295, -1.591, 4.578], [3.238, -1.591, 4.578], [3.886, 0.0, 3.662], [0.648, 0.0, 3.662], [1.295, 3.182, 1.831], [3.238, 3.182, 1.831], [3.886, 4.773, 0.916], [0.648, 4.773, 0.916], [1.295, 1.591, 4.578], [3.238, 1.591, 4.578], [3.886, 3.182, 3.662], [0.648, 3.182, 3.662], [6.476, 0.0, 1.831], [8.419, 0.0, 1.831], [9.067, 1.591, 0.916], [5.829, 1.591, 0.916], [6.476, -1.591, 4.578], [8.419, -1.591, 4.578], [9.067, 0.0, 3.662], [5.829, 0.0, 3.662], [6.476, 3.182, 1.831], [8.419, 3.182, 1.831], [9.067, 4.773, 0.916], [5.829, 4.773, 0.916], [6.476, 1.591, 4.578], [8.419, 1.591, 4.578], [9.067, 3.182, 3.662], [5.829, 3.182, 3.662]]}, "structure_after_relaxing": {"cell_A": [[10.362, 0.0, 0.0], [0.0, 6.364, 0.0], [0.0, -3.182, 5.494]], "symbols": ["In", "N", "Al", "N", "Al", "N", "Al", "N", "In", "N", "Al", "N", "Al", "N", "In", "N", "Al", "N", "Al", "N", "Al", "N", "Al", "N", "Al", "N", "Al", "N", "Al", "N", "Al", "N"], "positions_A": [[1.328, -0.0, 1.825], [3.49, -0.0, 1.828], [3.978, 1.603, 0.889], [0.466, 1.575, 0.777], [1.21, -1.573, 4.594], [3.155, -1.462, 4.664], [3.906, 0.0, 3.705], [0.558, 0.0, 3.787], [1.275, 3.182, 1.809], [3.412, 3.182, 1.688], [3.978, 4.761, 0.889], [0.467, 4.789, 0.777], [1.21, 1.573, 4.594], [3.155, 1.462, 4.664], [3.928, 3.182, 3.711], [0.587, 3.182, 3.804], [6.457, 0.0, 1.836], [8.383, -0.0, 1.844], [8.971, 1.584, 0.902], [5.898, 1.594, 0.894], [6.527, -1.576, 4.572], [8.409, -1.579, 4.567], [9.015, 0.0, 3.674], [5.844, 0.0, 3.684], [6.52, 3.182, 1.812], [8.43, 3.182, 1.83], [8.971, 4.78, 0.902], [5.898, 4.77, 0.894], [6.527, 1.576, 4.572], [8.409, 1.579, 4.567], [9.007, 3.182, 3.682], [6.061, 3.182, 3.664]]}}, "second_layer": {"material": "In0.0625Al0.6875Ga0.25N", "cell": "one special quasirandom structure of 32 atoms", "unstrained_a_by_Vegards_law_A": 3.149, "mean_strain_in_plane_percent": 1.63, "strain_along_growth_axis_percent": -0.96, "mean_tensile_stress_in_plane_GPa": 6.2, "mean_bond_lengths_A": {"Al–N": 1.91, "Ga–N": 1.963, "In–N": 2.101}, "band_gap_eV": {"HSE06": 4.09, "HSE06 with spin–orbit coupling": 4.087}, "HSE06_valleys_above_conduction_edge_eV": {"Γ": [0.0], "U": [1.51, 1.49, 1.51], "K": [1.88], "M": [2.47, 2.32, 2.46]}, "r2SCAN_splitting_of_top_two_valence_bands_by_strain_and_the_cells_low_symmetry_eV": 0.044, "structure_before_relaxing": {"cell_A": [[10.362, 0.0, 0.0], [0.0, 6.364, 0.0], [0.0, -3.182, 5.402]], "symbols": ["In", "N", "Al", "N", "Al", "N", "Ga", "N", "Ga", "N", "Al", "N", "Al", "N", "Ga", "N", "Al", "N", "Ga", "N", "Al", "N", "Al", "N", "Al", "N", "Al", "N", "Al", "N", "Al", "N"], "positions_A": [[1.295, 0.0, 1.801], [3.238, 0.0, 1.801], [3.886, 1.591, 0.9], [0.648, 1.591, 0.9], [1.295, -1.591, 4.501], [3.238, -1.591, 4.501], [3.886, 0.0, 3.601], [0.648, 0.0, 3.601], [1.295, 3.182, 1.801], [3.238, 3.182, 1.801], [3.886, 4.773, 0.9], [0.648, 4.773, 0.9], [1.295, 1.591, 4.501], [3.238, 1.591, 4.501], [3.886, 3.182, 3.601], [0.648, 3.182, 3.601], [6.476, 0.0, 1.801], [8.419, 0.0, 1.801], [9.067, 1.591, 0.9], [5.829, 1.591, 0.9], [6.476, -1.591, 4.501], [8.419, -1.591, 4.501], [9.067, 0.0, 3.601], [5.829, 0.0, 3.601], [6.476, 3.182, 1.801], [8.419, 3.182, 1.801], [9.067, 4.773, 0.9], [5.829, 4.773, 0.9], [6.476, 1.591, 4.501], [8.419, 1.591, 4.501], [9.067, 3.182, 3.601], [5.829, 3.182, 3.601]]}, "structure_after_relaxing": {"cell_A": [[10.362, 0.0, 0.0], [0.0, 6.364, 0.0], [0.0, -3.182, 5.402]], "symbols": ["In", "N", "Al", "N", "Al", "N", "Ga", "N", "Ga", "N", "Al", "N", "Al", "N", "Ga", "N", "Al", "N", "Ga", "N", "Al", "N", "Al", "N", "Al", "N", "Al", "N", "Al", "N", "Al", "N"], "positions_A": [[1.334, -0.01, 1.79], [3.469, -0.0, 1.75], [3.947, 1.607, 0.888], [0.597, 1.682, 0.827], [1.258, -1.577, 4.499], [3.201, -1.585, 4.535], [3.938, 0.003, 3.634], [0.566, -0.002, 3.739], [1.284, 3.19, 1.791], [3.292, 3.185, 1.749], [3.949, 4.759, 0.887], [0.535, 4.681, 0.825], [1.243, 1.576, 4.506], [3.19, 1.586, 4.539], [3.884, 3.18, 3.616], [0.63, 3.183, 3.652], [6.466, -0.003, 1.792], [8.399, -0.036, 1.811], [9.014, 1.604, 0.899], [5.87, 1.602, 0.898], [6.49, -1.596, 4.495], [8.391, -1.6, 4.448], [9.018, -0.001, 3.618], [5.913, 0.002, 3.623], [6.474, 3.185, 1.801], [8.383, 3.217, 1.823], [9.006, 4.759, 0.894], [5.866, 4.762, 0.895], [6.498, 1.596, 4.498], [8.408, 1.599, 4.486], [9.044, 3.182, 3.607], [5.874, 3.18, 3.616]]}}, "superlattice_before_relaxing": {"cell_A": [[10.362, 0.0, 0.0], [0.0, 6.364, 0.0], [0.0, 0.0, 21.792]], "symbols": ["In", "N", "Al", "N", "Al", "N", "Al", "N", "In", "N", "Al", "N", "Al", "N", "In", "N", "Al", "N", "Al", "N", "Al", "N", "Al", "N", "Al", "N", "Al", "N", "Al", "N", "Al", "N", "In", "N", "Al", "N", "Al", "N", "Al", "N", "In", "N", "Al", "N", "Al", "N", "In", "N", "Al", "N", "Al", "N", "Al", "N", "Al", "N", "Al", "N", "Al", "N", "Al", "N", "Al", "N", "In", "N", "Al", "N", "Al", "N", "Ga", "N", "Ga", "N", "Al", "N", "Al", "N", "Ga", "N", "Al", "N", "Ga", "N", "Al", "N", "Al", "N", "Al", "N", "Al", "N", "Al", "N", "Al", "N", "In", "N", "Al", "N", "Al", "N", "Ga", "N", "Ga", "N", "Al", "N", "Al", "N", "Ga", "N", "Al", "N", "Ga", "N", "Al", "N", "Al", "N", "Al", "N", "Al", "N", "Al", "N", "Al", "N"], "positions_A": [[1.328, 6.364, 1.825], [3.49, 0.0, 1.828], [3.978, 1.603, 0.889], [0.466, 1.575, 0.777], [1.21, 4.791, 4.594], [3.155, 4.902, 4.664], [3.906, 0.0, 3.705], [0.558, 0.0, 3.787], [1.275, 3.182, 1.809], [3.412, 3.182, 1.688], [3.978, 4.761, 0.889], [0.467, 4.789, 0.777], [1.21, 1.573, 4.594], [3.155, 1.462, 4.664], [3.928, 3.182, 3.711], [0.587, 3.182, 3.804], [6.457, 0.0, 1.836], [8.383, 0.0, 1.844], [8.971, 1.584, 0.902], [5.898, 1.594, 0.894], [6.527, 4.788, 4.572], [8.409, 4.785, 4.567], [9.015, 0.0, 3.674], [5.844, 0.0, 3.684], [6.52, 3.182, 1.812], [8.43, 3.182, 1.83], [8.971, 4.78, 0.902], [5.898, 4.77, 0.894], [6.527, 1.576, 4.572], [8.409, 1.579, 4.567], [9.007, 3.182, 3.682], [6.061, 3.182, 3.664], [1.328, 3.182, 7.319], [3.49, 3.182, 7.321], [3.978, 4.785, 6.382], [0.466, 4.757, 6.271], [1.21, 1.609, 10.088], [3.155, 1.72, 10.158], [3.906, 3.182, 9.199], [0.558, 3.182, 9.281], [1.275, 6.364, 7.303], [3.412, 0.0, 7.181], [3.978, 1.579, 6.382], [0.467, 1.607, 6.271], [1.21, 4.755, 10.088], [3.155, 4.644, 10.158], [3.928, 0.0, 9.204], [0.587, 0.0, 9.297], [6.457, 3.182, 7.33], [8.383, 3.182, 7.338], [8.971, 4.766, 6.396], [5.898, 4.776, 6.388], [6.527, 1.606, 10.066], [8.409, 1.603, 10.06], [9.015, 3.182, 9.167], [5.844, 3.182, 9.177], [6.52, 0.0, 7.306], [8.43, 0.0, 7.324], [8.971, 1.598, 6.396], [5.898, 1.588, 6.388], [6.527, 4.758, 10.066], [8.409, 4.761, 10.06], [9.007, 0.0, 9.176], [6.061, 0.0, 9.158], [1.334, 6.354, 12.778], [3.469, 6.364, 12.738], [3.947, 1.607, 11.876], [0.597, 1.682, 11.814], [1.258, 4.787, 15.486], [3.201, 4.779, 15.523], [3.938, 0.003, 14.621], [0.566, 6.362, 14.727], [1.284, 3.19, 12.778], [3.292, 3.185, 12.736], [3.949, 4.759, 11.874], [0.535, 4.681, 11.813], [1.243, 1.576, 15.494], [3.19, 1.586, 15.527], [3.884, 3.18, 14.604], [0.63, 3.183, 14.64], [6.466, 6.361, 12.779], [8.399, 6.328, 12.798], [9.014, 1.604, 11.887], [5.87, 1.602, 11.886], [6.49, 4.768, 15.483], [8.391, 4.764, 15.435], [9.018, 6.363, 14.606], [5.913, 0.002, 14.61], [6.474, 3.185, 12.788], [8.383, 3.217, 12.811], [9.006, 4.759, 11.882], [5.866, 4.762, 11.883], [6.498, 1.596, 15.485], [8.408, 1.599, 15.473], [9.044, 3.182, 14.594], [5.874, 3.18, 14.604], [1.334, 3.172, 18.18], [3.469, 3.182, 18.14], [3.947, 4.789, 17.278], [0.597, 4.864, 17.216], [1.258, 1.605, 20.888], [3.201, 1.597, 20.925], [3.938, 3.185, 20.023], [0.566, 3.18, 20.129], [1.284, 0.008, 18.18], [3.292, 0.003, 18.138], [3.949, 1.577, 17.276], [0.535, 1.499, 17.215], [1.243, 4.758, 20.896], [3.19, 4.768, 20.929], [3.884, 6.362, 20.006], [0.63, 0.001, 20.042], [6.466, 3.179, 18.181], [8.399, 3.146, 18.2], [9.014, 4.786, 17.289], [5.87, 4.784, 17.288], [6.49, 1.586, 20.885], [8.391, 1.582, 20.837], [9.018, 3.181, 20.008], [5.913, 3.184, 20.012], [6.474, 0.003, 18.19], [8.383, 0.035, 18.213], [9.006, 1.577, 17.284], [5.866, 1.58, 17.285], [6.498, 4.778, 20.887], [8.408, 4.781, 20.875], [9.044, 6.364, 19.996], [5.874, 6.362, 20.006]]}, "superlattice_after_relaxing": {"cell_A": [[10.362, 0.0, 0.0], [0.0, 6.364, 0.0], [0.0, 0.0, 21.792]], "symbols": ["In", "N", "Al", "N", "Al", "N", "Al", "N", "In", "N", "Al", "N", "Al", "N", "In", "N", "Al", "N", "Al", "N", "Al", "N", "Al", "N", "Al", "N", "Al", "N", "Al", "N", "Al", "N", "In", "N", "Al", "N", "Al", "N", "Al", "N", "In", "N", "Al", "N", "Al", "N", "In", "N", "Al", "N", "Al", "N", "Al", "N", "Al", "N", "Al", "N", "Al", "N", "Al", "N", "Al", "N", "In", "N", "Al", "N", "Al", "N", "Ga", "N", "Ga", "N", "Al", "N", "Al", "N", "Ga", "N", "Al", "N", "Ga", "N", "Al", "N", "Al", "N", "Al", "N", "Al", "N", "Al", "N", "Al", "N", "In", "N", "Al", "N", "Al", "N", "Ga", "N", "Ga", "N", "Al", "N", "Al", "N", "Ga", "N", "Al", "N", "Ga", "N", "Al", "N", "Al", "N", "Al", "N", "Al", "N", "Al", "N", "Al", "N"], "positions_A": [[1.34, 6.364, 1.835], [3.498, 0.001, 1.849], [3.988, 1.575, 0.88], [0.473, 1.552, 0.756], [1.223, 4.793, 4.597], [3.167, 4.897, 4.659], [3.918, 0.001, 3.714], [0.565, 0.001, 3.794], [1.264, 3.183, 1.777], [3.407, 3.183, 1.63], [3.989, 4.791, 0.879], [0.473, 4.813, 0.754], [1.222, 1.572, 4.598], [3.167, 1.469, 4.66], [3.923, 3.182, 3.672], [0.603, 3.183, 3.794], [6.466, 0.001, 1.859], [8.39, 0.0, 1.862], [8.975, 1.574, 0.916], [5.903, 1.592, 0.926], [6.533, 4.787, 4.576], [8.417, 4.783, 4.567], [9.023, 0.001, 3.682], [5.854, 0.001, 3.699], [6.531, 3.183, 1.823], [8.446, 3.183, 1.834], [8.974, 4.791, 0.91], [5.904, 4.774, 0.924], [6.533, 1.579, 4.577], [8.418, 1.582, 4.569], [9.019, 3.183, 3.684], [6.061, 3.183, 3.67], [1.339, 3.183, 7.314], [3.498, 3.183, 7.312], [3.985, 4.787, 6.38], [0.479, 4.766, 6.277], [1.236, 1.64, 10.107], [3.169, 1.739, 10.145], [3.921, 3.184, 9.18], [0.557, 3.181, 9.271], [1.276, 6.364, 7.339], [3.416, 0.0, 7.191], [3.986, 1.579, 6.382], [0.478, 1.6, 6.278], [1.221, 4.722, 10.118], [3.158, 4.622, 10.151], [3.932, -0.005, 9.225], [0.596, -0.001, 9.363], [6.466, 3.184, 7.32], [8.391, 3.186, 7.322], [8.982, 4.768, 6.39], [5.905, 4.778, 6.388], [6.52, 1.611, 10.051], [8.407, 1.607, 10.004], [9.021, 3.187, 9.142], [5.854, 3.185, 9.159], [6.528, -0.0, 7.306], [8.442, -0.002, 7.322], [8.981, 1.598, 6.394], [5.906, 1.587, 6.39], [6.529, 4.753, 10.056], [8.422, 4.756, 10.054], [9.014, -0.005, 9.173], [6.066, -0.003, 9.154], [1.32, 6.354, 12.765], [3.463, 6.363, 12.711], [3.935, 1.636, 11.882], [0.588, 1.701, 11.833], [1.248, 4.787, 15.483], [3.194, 4.783, 15.526], [3.929, 0.002, 14.61], [0.56, 6.362, 14.719], [1.282, 3.188, 12.807], [3.288, 3.184, 12.779], [3.936, 4.728, 11.882], [0.525, 4.661, 11.834], [1.235, 1.575, 15.49], [3.184, 1.582, 15.53], [3.882, 3.18, 14.626], [0.616, 3.182, 14.651], [6.457, 6.361, 12.758], [8.391, 6.328, 12.78], [9.008, 1.612, 11.871], [5.865, 1.606, 11.856], [6.483, 4.77, 15.481], [8.382, 4.766, 15.435], [9.009, 6.363, 14.598], [5.906, 0.002, 14.595], [6.466, 3.184, 12.779], [8.369, 3.216, 12.807], [9.001, 4.749, 11.874], [5.859, 4.758, 11.854], [6.49, 1.594, 15.482], [8.399, 1.596, 15.472], [9.031, 3.181, 14.594], [5.871, 3.18, 14.599], [1.322, 3.17, 18.182], [3.463, 3.181, 18.149], [3.942, 4.788, 17.281], [0.587, 4.858, 17.207], [1.234, 1.575, 20.871], [3.19, 1.575, 20.934], [3.924, 3.182, 20.043], [0.569, 3.182, 20.14], [1.278, 0.007, 18.154], [3.289, 0.003, 18.129], [3.944, 1.577, 17.278], [0.525, 1.503, 17.205], [1.233, 4.79, 20.867], [3.19, 4.79, 20.933], [3.879, 6.365, 19.991], [0.619, 0.002, 19.987], [6.458, 3.178, 18.193], [8.392, 3.142, 18.217], [9.003, 4.784, 17.295], [5.865, 4.783, 17.29], [6.495, 1.582, 20.901], [8.391, 1.579, 20.893], [9.012, 3.177, 20.034], [5.904, 3.182, 20.031], [6.467, 0.004, 18.194], [8.372, 0.038, 18.218], [8.996, 1.576, 17.286], [5.86, 1.581, 17.285], [6.495, 4.782, 20.898], [8.392, 4.785, 20.882], [9.035, 6.369, 20.004], [5.869, 6.365, 20.013]]}, "run_times": ["r²SCAN+rVV10 relaxation of the 32-atom cell in our DFT code (32 atoms): 14 s on 16 vCPUs (Intel Xeon).", "HSE06 levels of the 32-atom cell in our DFT code (32 atoms): 29 s on 16 vCPUs (Intel Xeon).", "r²SCAN+rVV10 relaxation of a random cell of 256 atoms in our DFT code, 12 runs (256 atoms): 93 to 431 s each on 32 vCPUs (AMD EPYC, Intel Xeon).", "HSE06 levels of a random cell of 256 atoms in our DFT code, 6 runs (256 atoms): 80 to 295 s each on 32 vCPUs (AMD EPYC, Intel Xeon).", "HSE06 levels of a random cell of 256 atoms in our DFT code, 6 runs (256 atoms): 13 to 19 s each on one H100."]}